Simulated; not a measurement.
{"formula": "AgTe2O6", "space_group": "P-31m", "property": "electric field gradients and quadrupole couplings", "method": {"name": "r²SCAN", "program": "dft", "known_error": "In our tests on 74 crystals, 83 quadrupole couplings of various elements lay typically 10% from the measured ones, and within 25% four times in five, though small ones can be far off."}, "notes": ["The gradients are for atoms at rest. Vzz is the tensor's principal value of largest size. A coupling is the size of eQVzz/h, for the isotope's tabulated quadrupole moment Q (Stone, IAEA, INDC(NDS)-0833, 2021).", "Spin–orbit coupling is left out, which can move the gradients at and beside Te. In our tests it moved some heavy elements' by next to nothing, and Bi's in Bi₂Se₃ by over half."], "caution": "Some of these results are doubtful; see the notes after them.", "values": {"sites": {"Ag": {"Vzz_1e21_V_per_m2": -1.7, "asymmetry": 0.0}, "Te": {"Vzz_1e21_V_per_m2": 4.87, "asymmetry": 0.0}, "O": {"Vzz_1e21_V_per_m2": 12.9, "asymmetry": 0.74, "Vzz_axis": "at right angles to c", "isotope": "17O", "quadrupole_coupling_size_MHz": 7.99, "highest_NQR_line_MHz": 2.21}}}, "structure": {"cell": {"a": 5.396, "c": 5.09}, "sites": [["Ag", "1a", 0, 0, 0], ["Te", "2d", "1/3", "2/3", 0.5], ["O", "6k", 0.3781, 0, 0.2886]], "relaxed_in": "r²SCAN", "starting_structure": "a calculated one from the Alexandria database"}, "ground_state": {"method": "r²SCAN", "program": "dft", "energy_above_hull_meV_per_atom": 90, "magnetic_order": "none"}, "notes_on_the_results": {"notes": ["By Löwdin's projections, O's p orbital along the axis of Vzz holds 1.43 electrons, and the two across it 1.78 each on average. These counts move charge from anions to cations, so they compare only between sites with like neighbours, and to about 0.03 electron. In our tests such counts followed large changes of a gradient, but not always those of about 10%.", "At Ag and Te, a coarser mesh of k-points may change the gradient by up to a quarter, or by 0.04 × 10²¹ V/m² where it is small."]}, "run_times": {"this_property": ["r²SCAN single point with electric field gradients, 2 runs (9 atoms): 7 s (1,872 k-points) and 15 s (3,600 k-points) on 16 vCPUs (AMD EPYC).", "r²SCAN single point (9 atoms, 810 k-points): 10 s on 4 vCPUs (AMD EPYC).", "Together these used 6.5 vCPU-minutes."]}}